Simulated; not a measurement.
{"formula": "NbO(AsO4)", "space_group": "P4/n", "property": "point defect", "of": {"defect": "interstitial H"}, "method": {"name": "HSE06 supercell at one k-point, with the atoms held where r²SCAN left them after a search in PBEsol, and corrected for its size", "program": "VASP 6.6.1, with our DFT code for the band gap and the permittivities, and pydefect 0.10.1 for the correction"}, "notes": ["Charges from +1 to −1 were calculated, in a supercell of 84 atoms whose images lie 10.1 Å apart. There, at one mean-value k-point, away from Γ, VASP relaxed eleven defect structures with PBEsol, and then, with r²SCAN, the best at each charge that the defect held. A relaxation stops, often at its first step in the second functional, once it is predicted to gain under 4 meV more in the first or 8 meV in the second, and that gain is counted. One that runs out of steps may have up to 50 meV left. The size correction (after Kumagai and Oba) uses a static permittivity of 7.8 to 16.2 by axis.", "Only its likeliest places were calculated, so a lower one may have been missed. Only the nearest neighbours are listed, so longer bonds may be left out.", "The remaining notes are on the crystal's structure and ground state.", "In a wide-gap oxide of Ti, V, Nb, Ta, Mo or W, the gap in r²SCAN is typically 0 to 15% below the measured edge of absorption, by our tests."], "caution": "Some of these results are doubtful; see the notes after them.", "structure": {"origin_choice": 2, "cell": {"a": 6.569, "c": 4.083}, "sites": [["Nb", "2c", 0.25, 0.25, 0.2932], ["As", "2a", 0.25, 0.75, 0], ["O", "2c", 0.25, 0.25, 0.7257], ["O", "8g", 0.0464, 0.6974, 0.7675]], "relaxed_in": "r²SCAN", "starting_structure": "a calculated one, made by putting other elements into a structure from the Materials Project or the Crystallography Open Database and relaxing it with the learned potential PET-OMat"}, "values": {"host_band_gap_eV": 4.83, "stable_charges": [1, 0, -1], "transition_levels": [{"charges": "+1/0", "above_valence_band_eV": 3.84, "below_conduction_band_eV": 1.0}, {"charges": "0/-1", "above_valence_band_eV": 3.94, "below_conduction_band_eV": 0.9}]}, "ground_state": {"method": "r²SCAN", "program": "our DFT code", "energy_above_hull_meV_per_atom": 0, "magnetic_order": "none"}, "notes_on_the_results": {"notes": ["VASP then ran HSE06 on three of the defect's structures and on the perfect cell, with the atoms held. Those are the states that were stable in r²SCAN or might become so, and the hybrid hasn't tested any other charge. The valence-band top is the perfect cell's highest level, moved by r²SCAN's step from its k-point to the true top, and the gap of 4.8 eV is HSE06's by our DFT code.", "As the Fermi level rises through the gap, the defect's charge goes from +1 to 0, then −1. (+1/0) lies 3.84 eV above the valence-band top and 1.00 eV below the conduction-band bottom. (0/−1) lies 3.94 eV above the valence-band top and 0.90 eV below the conduction-band bottom.", "Counting from the valence-band top, the study from r²SCAN's energies, in the same gap, has (+1/−1) at 3.79 eV.", "At a charge of +1, it has 1 O at 1.01 Å. At a charge of 0, with one unpaired electron and 76% of the atoms' spin on one Nb, it has 1 O at 0.98 Å. At a charge of −1, it has 1 O at 1.01 Å, and one O atom has moved 0.9 Å towards it.", "The charge 0 is stable by only 0.05 eV, which is within this method's error, so it may not be stable at all. In such a compound of Nb, HSE06's gap may be too wide as well as too narrow, and the levels' depths err with it."], "on_the_method": {"known_error": "This sort of defect wasn't checked systematically, but donors' levels deeper than 0.1 eV were 0.3 eV from measured ones on average, and anion vacancies' 0.5 eV."}}, "run_times": {"this_property": ["Our DFT code, r²SCAN single point (14 atoms, 48 k-points): 6 s on 4 vCPUs (AMD EPYC).", "Our DFT code, HSE06 single point with band energies (14 atoms, 45 k-points, bands at 2 k-points): 24 s on 16 vCPUs (Intel Xeon).", "Our DFT code, r²SCAN single point with band energies (14 atoms, 128 k-points, bands at 4 k-points): 11 s on 4 vCPUs (Intel Xeon).", "Our DFT code, r²SCAN DFPT Γ-point phonons, permittivity and Born charges with their ground state (14 atoms, 48 k-points, further k-points of its own for the field's response): 87 s on 4 vCPUs (AMD EPYC).", "pydefect, finite-size charge corrections, 20 runs: 2 to 5 s each on 4 vCPUs, summing to 63 s.", "Its runs, timed or not, include those on the perfect crystal, and the semilocal search for the defect's structures."]}}